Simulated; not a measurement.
{"formula": "Ba6Ga2Bi", "space_group": "Immm", "property": "orbital make-up of the electronic states", "method": {"name": "r²SCAN, with Löwdin's projections of the states", "program": "our DFT code", "known_error": "In our tests on 61 crystals, our DFT code and VASP agreed within 0.05 eV on a centre and 1 point on a share nine times in ten, but another choice of orbitals often changes a share by 10 to 60% of itself, and typically moves a centre by 0.1 eV, or by 0.3 for an early metal's d and 0.7 for a metal's p."}, "notes": ["Our DFT code projects the states on free atoms' orbitals, made orthogonal by Löwdin's method, and our own script averages over energy, so counts and shares are approximate.", "A shell's centre is the mean energy of the middle 80% of its filled states, over all its element's atoms, and its marks are the means around their 10% and 90% points. Its count includes its share of the bonds, so a formally empty shell has one too.", "Energies are from the Fermi level, and states are counted down to −17 eV. A shell may have gaps between its marks, so its centre is a mean and needn't be a level. Weight in a distant band can pull a mark far out, and the centre too.", "Densities of states are of both spins, and are converged to about 5%, except beside narrow peaks and in dips. Those at the Fermi level are averaged over about 0.1 eV, so beside a steep edge they take in its tail.", "The rest of the states lies in shells that aren't named, such as most elements' outer s, or in no orbital, as between the atoms. Most metals' empty p shells aren't projected on, so their neighbours' counts and shares take in part of that weight.", "The empty d shell of Ba is projected on for the shares, and not for the counts.", "The d shell of Ba is wide enough to take in part of the neighbours' states, so its weight at the Fermi level can be too high.", "These states are calculated without spin–orbit coupling, which would split Ba 5p and Bi 6p."], "caution": "The crystal's structure or ground state is in some doubt; see the notes after the results.", "values": {"filled_shells": {"Ba 5p": {"electrons_per_atom": 6.0, "centre_eV": -14.44, "lower_mark_eV": -14.8, "upper_mark_eV": -14.0}, "Ga 4s": {"electrons_per_atom": 1.6, "centre_eV": -5.38, "lower_mark_eV": -6.6, "upper_mark_eV": -3.7}, "Ga 4p": {"electrons_per_atom": 3.2, "centre_eV": -0.81, "lower_mark_eV": null, "upper_mark_eV": -0.2}, "Bi 6s": {"electrons_per_atom": 1.9, "centre_eV": -10.38, "lower_mark_eV": -10.5, "upper_mark_eV": -10.2}, "Bi 6p": {"electrons_per_atom": 4.8, "centre_eV": -1.94, "lower_mark_eV": -2.4, "upper_mark_eV": -1.0}}, "states_at_the_fermi_level_per_eV_per_atom": 0.39, "mean_states_per_eV_per_atom_in_ranges_from_the_fermi_level": {"−1.5 to 0 eV": 0.77, "−0.3 to 0 eV": 0.81, "0 to 0.3 eV": 0.58, "0 to 1.5 eV": 1.12}, "shares_at_the_fermi_level_percent": {"Ba 5d": 54, "Ga 4p": 32, "Bi 6p": 2, "the rest": 11}, "states_at_the_fermi_level_per_eV_per_atom_of_its_element": {"Ba 5d": 0.31, "Ga 4s": 0.005, "Ga 4p": 0.57, "Bi 6s": 0.004, "Bi 6p": 0.071}}, "structure": {"cell": {"a": 10.888, "b": 11.952, "c": 12.253}, "sites": [["Ba", "8l", 0, 0.309, 0.2287], ["Ba", "8m", 0.1832, 0, 0.1675], ["Ba", "8n", 0.2839, 0.317, 0], ["Ga", "4g", 0, 0.143, 0], ["Ga", "4i", 0, 0, 0.3939], ["Bi", "2b", 0, 0.5, 0.5], ["Bi", "2d", 0.5, 0, 0.5]], "relaxed_in": "r²SCAN", "starting_structure": "a calculated one from the Alexandria database"}, "ground_state": {"method": "r²SCAN", "program": "our DFT code", "energy_above_hull_meV_per_atom": 45, "magnetic_order": "antiferromagnetic"}, "notes_on_the_results": {"notes": ["Part of Ga 4p lies far down, among the s bands, which pull its lower mark down to −4.9 eV, so that isn't given as a value.", "Within 1.5 eV of the Fermi level the density of states, per eV and atom and averaged over about 0.1 eV, is highest (1.89) at +1.20 eV. Within 1.5 eV of the Fermi level it is lowest (0.31) at −1.40 eV.", "The remaining notes are on the crystal's structure and ground state.", "DFT often gives a metal weak moments that the real one lacks, so this one's may not be real."]}, "run_times": {"this_property": ["Our DFT code, r²SCAN single point with density of states, 2 runs (36 atoms, 36 k-points, 6×6×6 k-mesh for the density of states, spin-polarised): 10 to 12 min each on 16 vCPUs (Intel Xeon).", "Of these, the runs added for the analysis of the shells (methods run: r²SCAN) used 3.2 vCPU-hours.", "Of these, the runs added for the analysis of the Fermi level (methods run: r²SCAN) used 2.7 vCPU-hours.", "A calculation may also rest on runs that weren't added for it."]}}